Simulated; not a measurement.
{"formula": "InP3O9", "space_group": "Cc", "property": "band gap under pressure", "method": {"name": "r²SCAN, from cells of slightly less and more volume with the shape and atoms relaxed, at 0 K", "program": "dft", "known_error": "In our tests of r²SCAN on nine mostly stiff crystals without moments, the gap's dE/d ln V was on average 1.0 eV from the measured one and its dE/dP 7 meV per GPa, though a soft crystal's error per GPa can be many times that."}, "notes": ["The remaining notes are on the crystal's structure and ground state.", "The gap in r²SCAN is typically 20 to 30% too narrow, by our tests."], "caution": "Some of these results are doubtful; see the notes after them.", "values": {"gap_slope_with_pressure_meV_per_GPa": null, "gap_slope_with_log_volume_eV": null, "least_direct_gap_slope_with_log_volume_eV": null, "hydrostatic_bulk_modulus_GPa": 49.9}, "structure": {"cell": {"a": 13.593, "b": 19.693, "c": 9.702, "beta": 127.11}, "sites": [["In", "4a", 0, 0.0778, 0], ["In", "4a", 0.0021, 0.4098, 0.0008], ["In", "4a", 0.4817, 0.257, 0.9643], ["P", "4a", 0.1365, 0.1942, 0.3074], ["P", "4a", 0.1373, 0.1367, 0.8175], ["P", "4a", 0.1469, 0.4724, 0.8344], ["P", "4a", 0.2246, 0.3595, 0.7051], ["P", "4a", 0.2523, 0.3091, 0.2565], ["P", "4a", 0.2648, 0.0254, 0.7778], ["P", "4a", 0.3433, 0.1378, 0.6526], ["P", "4a", 0.3475, 0.1992, 0.1485], ["P", "4a", 0.3547, 0.4695, 0.6695], ["O", "4a", 0.0282, 0.2155, 0.2989], ["O", "4a", 0.0413, 0.107, 0.8282], ["O", "4a", 0.0508, 0.4641, 0.8615], ["O", "4a", 0.0944, 0.167, 0.6495], ["O", "4a", 0.1088, 0.1622, 0.1481], ["O", "4a", 0.1313, 0.471, 0.2215], ["O", "4a", 0.132, 0.329, 0.0912], ["O", "4a", 0.1328, 0.3116, 0.5696], ["O", "4a", 0.147, 0.0044, 0.1285], ["O", "4a", 0.1567, 0.4023, 0.7638], ["O", "4a", 0.2159, 0.1919, 0.9655], ["O", "4a", 0.217, 0.143, 0.4634], ["O", "4a", 0.2303, 0.2555, 0.36], ["O", "4a", 0.2409, 0.0817, 0.8727], ["O", "4a", 0.2528, 0.4122, 0.6074], ["O", "4a", 0.2797, 0.4766, 0.0174], ["O", "4a", 0.3281, 0.065, 0.7071], ["O", "4a", 0.3307, 0.2695, 0.2106], ["O", "4a", 0.3344, 0.3625, 0.3815], ["O", "4a", 0.3417, 0.3329, 0.8631], ["O", "4a", 0.3471, 0.1905, 0.7659], ["O", "4a", 0.3599, 0.0193, 0.4206], ["O", "4a", 0.367, 0.1439, 0.2671], ["O", "4a", 0.3852, 0.4991, 0.8325], ["O", "4a", 0.4458, 0.2096, 0.1265], ["O", "4a", 0.4491, 0.1362, 0.6447], ["O", "4a", 0.4613, 0.4444, 0.6776]], "relaxed_in": "r²SCAN", "starting_structure": "a calculated one from the Materials Project"}, "ground_state": {"method": "r²SCAN", "program": "dft", "energy_above_hull_meV_per_atom": 0, "band_gap_eV": 5.45, "magnetic_order": "none"}, "notes_on_the_results": {"notes": ["With 2% less and more volume (steps of 0.02 in ln V), and the shape and atoms relaxed, the pressure changes by +1.02 and −0.98 GPa, which is a bulk modulus of 49.9 GPa. Each 1% of volume changes a by 0.30%, b by 0.25% and c by 0.36%, and the angles too.", "The r²SCAN gap changes by +64 meV when squeezed and by −73 meV when stretched. Those make no single slope. The squeezed side alone gives a dE/d ln V of −3.21 eV and the stretched side −3.66, and neither counts as a result.", "The least direct gap changes by +64 meV when squeezed and by −73 meV when stretched. Those make no single slope. The squeezed side alone gives a dE/d ln V of −3.21 eV and the stretched side −3.66, and neither counts as a result."]}, "run_times": {"this_property": ["r²SCAN relaxation in a fixed cell, 7 runs (78 atoms, 40 k-points): from 71 s (4 steps) to 3.2 min (7 steps) on 16 vCPUs, summing to 14 min.", "r²SCAN single point with band energies, 3 runs (78 atoms, 12 k-points, bands at 44 k-points): 50 to 85 s each on 16 vCPUs, summing to 3.6 min.", "Together these used 4.7 vCPU-hours."]}}